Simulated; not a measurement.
{"material": "Two layers of BiTeCl (Te–Bi–Cl from the bottom), antiparallel", "series": ["One layer on BiTeCl (Te–Bi–Cl from the bottom), antiparallel, on a common lattice: the upper layer changes", "BiTeCl (Te–Bi–Cl from the bottom) on one layer, antiparallel, on a common lattice: the lower layer changes"], "method": "Plane-wave PAW DFT in VASP, with static nuclei and a dipole correction, for a free-standing stack. It's relaxed in r²SCAN+rVV10 at 380 eV and 9×9 k-points, and again in each of rev-vdW-DF2, optB86b-vdW and LDA, on that method's own lattice. The lattice is the lone layer's. HSE06-D3(BJ) gives single points on the r²SCAN+rVV10 structures, at 350 eV and 6×6 k-points. Levels are generalised Kohn–Sham ones, on the mesh and the lines of symmetry, or for HSE06 on its mesh and at the main method's edges and valleys. Spin–orbit coupling is left out unless it's named, and starts with spin were tried in r²SCAN+rVV10. Each layer's type of structure is assumed, and it may never have been made in that form. The whole upper layer is shifted along the cell's long diagonal, and at each shift only its mean place in the plane is held. Each stacking keeps its symmetry, which in the hollows is threefold. Barriers and stresses are read from a Fourier series through those energies and slopes. Real bilayers switch by moving their walls, so the barrier gives no coercive field. The FFT grids are set by hand, so that compared runs share them, and VASP warns wherever one is under its accurate size.", "definitions": "In the eclipsed stacking the facing anions lie over each other, and the hollow ones are a third and two thirds of the cell's long diagonal from it. A stacking's letters are its planes' sites from the bottom, with capitals for the anions and a space between layers. Two layers are parallel if the sites run the same way from the first plane of each to its second. The binding energy is against the layers alone on the same lattice, per area of one interface, and a spacing is between the facing planes of atoms. The potential's step is the electrostatic potential in the vacuum above less that below, and so is positive where the dipole points up. An electron's vacuum level is that much higher below than above. The polarisation is the dipole per area, which is ε₀ times the step. The moved electrons are those that cross the middle of a gap as the layers are put together.", "known_errors": ["Against measurements, r²SCAN+rVV10's mean absolute error, as a share of their mean, is 16% for the steps of BN's and four dichalcogenides' parallel stacks of 2 to 6 layers (chiefly Wang et al., arXiv:2108.07659, and Cao et al., arXiv:2407.20303; 14 values, mostly too low; 18% in changes between like cases, with 13 of 16 the right way; mark met); 2.8% for a BN bilayer's steps up to 1.7 GPa (arXiv:2609.30491; 5 values, mostly too high; 13% in changes between like cases, with 10 of 10 the right way; mark met); 6% for the splittings at K between the layers of WSe₂ (2 values; 36% in changes between like cases, with 1 of 1 the right way; mark met); 7% for bilayers' shear modes (10 values, mostly too low; 29% in changes between like cases, with 4 of 4 the right way; mark met); 6% for their breathing modes (7 values, mostly too low; 48% in changes between like cases, with 5 of 5 the right way; mark met); 51% for a shear wall's width in WS₂ (Weston et al., arXiv:1911.12664, who don't define it; 1 value, too high; mark missed); 0.3% for hexagonal layers' lattice constants, against their bulk crystals' (11 values, mostly too high; 2.2% in changes between like cases, with 53 of 53 the right way; mark met); 1.6% for the distances between layers' middles, against their bulk crystals' (13 values, mostly too high; 3.4% in changes between like cases, with 67 of 67 the right way; mark met). The marks are our own, and were set beforehand.", "Barriers and binding energies weren't checked against measurements. In an early sample of these bilayers, the bridge's energy differs from the RPA's by 6% (40 cases, and 30% at worst) in r²SCAN+rVV10, and by 77% (40 cases, mostly above, and 124% at worst) in HSE06-D3(BJ). Neither the RPA nor HSE06-D3(BJ) has its own spacings, on which that energy depends steeply.", "The LDA has no long-range dispersion. Its binding energies in an early sample of bilayers differ from r²SCAN+rVV10's by 34% (144 cases, mostly below, and 50% at worst).", "In an early sample, Quantum ESPRESSO differs from VASP by 7% (47 cases, mostly below, and at worst −9.9 against +1.9 mV) in the step, and 11% (56 cases, mostly below, and 18% at worst) in the bridge's energy. Each such percentage is the sum of the differences' sizes over the sum of the values'. A later case can differ by more than the sample's worst.", "A Janus layer's own step differs between the codes through Quantum ESPRESSO's potentials, which were made for PBE. In one MoSSe layer its step is 11% under VASP's with PseudoDojo's and 5% over with SG15's, while harder potentials move VASP's by under 2%.", "Band edges and gaps weren't checked against measurements. These methods' gaps, HSE06's included, are usually under a free layer's quasiparticle gap.", "That coupling would move an edge on those atoms by tenths of an eV, and usually narrow the gap."], "layers_from_the_bottom": [{"layer": "BiTeCl (Te–Bi–Cl from the bottom)", "structure": "octahedral (T)", "r²SCAN+rVV10": {"own_lattice_constant_A": 4.247, "strain_percent": 0.0, "size_of_its_own_step_V": 0.98}}], "symmetry": "The two hollow stackings aren't related by symmetry, so they can differ in energy, and their dipoles needn't be opposite.", "lattice_constant_A": {"r²SCAN+rVV10": 4.247, "rev-vdW-DF2": 4.25, "optB86b-vdW": 4.236, "LDA": 4.183}, "binding_energy_in_the_lower_hollow_meV_per_A2": {"r²SCAN+rVV10": 13.08, "LDA": 9.87}, "stackings": {"first hollow": {"sites": "AbC AcB", "spacing_A": {"r²SCAN+rVV10": 3.088, "rev-vdW-DF2": 3.017, "optB86b-vdW": 3.023, "LDA": 2.867}, "potential's_step_mV": {"r²SCAN+rVV10": -1923.9, "rev-vdW-DF2": -1946.9, "optB86b-vdW": -1964.0, "LDA": -1696.5, "HSE06-D3(BJ)": -2072.3}, "upward_force_left_on_the_upper_layer_eV_per_A_per_cell": {"HSE06-D3(BJ)": -0.089}, "electrons_moved_up_1e12_per_cm2": {"r²SCAN+rVV10": [-1.41]}, "shear_mode_of_rigid_layers_per_cm": {"r²SCAN+rVV10": 12.3, "rev-vdW-DF2": 12.6, "optB86b-vdW": 12.6, "LDA": 13.2}, "breathing_mode_of_rigid_layers_per_cm": {"r²SCAN+rVV10": 22.7, "rev-vdW-DF2": 22.9, "optB86b-vdW": 22.9, "LDA": 24.7}, "gap_eV": {"r²SCAN+rVV10": 1.208, "rev-vdW-DF2": 0.912, "optB86b-vdW": 0.93, "LDA": 1.015, "HSE06": 1.456}, "valence_and_conduction_edges_against_the_vacuum_above_eV": {"r²SCAN+rVV10": [-7.105, -5.897], "rev-vdW-DF2": [-7.032, -6.119], "optB86b-vdW": [-6.977, -6.047], "LDA": [-6.908, -5.892], "HSE06": [-7.378, -5.922]}, "their_places": {"r²SCAN+rVV10": ["0.28 of the way from Γ to K, with 3% and 97% on the layers from the bottom", "Γ, with 95% and 5% on the layers from the bottom"], "HSE06": ["0.28 of the way from Γ to K, with 3% and 97% on the layers from the bottom", "Γ, with 96% and 4% on the layers from the bottom"]}}, "second hollow": {"sites": "AbC BaC", "energy_over_the_first_hollow_meV_per_cell": {"r²SCAN+rVV10": -9.1, "optB86b-vdW": -5.87, "LDA": -13.59, "HSE06-D3(BJ)": -11.6}, "spacing_A": {"r²SCAN+rVV10": 3.024, "rev-vdW-DF2": 2.959, "optB86b-vdW": 2.966, "LDA": 2.778}, "potential's_step_mV": {"r²SCAN+rVV10": -1870.7, "rev-vdW-DF2": -1901.7, "optB86b-vdW": -1920.2, "LDA": -1641.5, "HSE06-D3(BJ)": -2015.4}, "upward_force_left_on_the_upper_layer_eV_per_A_per_cell": {"HSE06-D3(BJ)": -0.091}, "electrons_moved_up_1e12_per_cm2": {"r²SCAN+rVV10": [-2.91]}, "shear_mode_of_rigid_layers_per_cm": {"r²SCAN+rVV10": 14.1, "rev-vdW-DF2": 14.1, "optB86b-vdW": 14.1, "LDA": 16.2}, "breathing_mode_of_rigid_layers_per_cm": {"r²SCAN+rVV10": 22.8, "rev-vdW-DF2": 22.7, "optB86b-vdW": 22.8, "LDA": 25.0}, "gap_eV": {"r²SCAN+rVV10": 1.269, "rev-vdW-DF2": 0.994, "optB86b-vdW": 1.008, "LDA": 1.101, "HSE06": 1.515}, "valence_and_conduction_edges_against_the_vacuum_above_eV": {"r²SCAN+rVV10": [-7.098, -5.829], "rev-vdW-DF2": [-7.048, -6.054], "optB86b-vdW": [-6.994, -5.985], "LDA": [-6.912, -5.811], "HSE06": [-7.368, -5.853]}, "their_places": {"r²SCAN+rVV10": ["0.24 of the way from Γ to K, with 6% and 94% on the layers from the bottom", "Γ, with 93% and 7% on the layers from the bottom"], "HSE06": ["0.24 of the way from Γ to K, with 5% and 95% on the layers from the bottom", "Γ, with 94% and 6% on the layers from the bottom"]}}, "bridge": {"sites": "midway between the hollows", "energy_over_the_first_hollow_meV_per_cell": {"r²SCAN+rVV10": 16.37, "LDA": 16.07, "HSE06-D3(BJ)": 27.38}, "spacing_A": {"r²SCAN+rVV10": 3.222, "LDA": 3.003}, "potential's_step_mV": {"r²SCAN+rVV10": -1919.5, "LDA": -1692.4, "HSE06-D3(BJ)": -2070.3}, "upward_force_left_on_the_upper_layer_eV_per_A_per_cell": {"HSE06-D3(BJ)": -0.085}}, "eclipsed": {"sites": "AbC CbA", "energy_over_the_first_hollow_meV_per_cell": {"r²SCAN+rVV10": 81.86, "optB86b-vdW": 88.87, "LDA": 72.55, "HSE06-D3(BJ)": 133.04}, "spacing_A": {"r²SCAN+rVV10": 3.887, "rev-vdW-DF2": 3.802, "optB86b-vdW": 3.793, "LDA": 3.689}, "potential's_step_mV": {"r²SCAN+rVV10": -1966.8, "rev-vdW-DF2": -2006.6, "optB86b-vdW": -2021.4, "LDA": -1744.7, "HSE06-D3(BJ)": -2123.8}, "upward_force_left_on_the_upper_layer_eV_per_A_per_cell": {"HSE06-D3(BJ)": -0.066}}}, "sliding_between_the_hollows": {"change_in_the_step_from_the_first_to_the_second_mV": {"r²SCAN+rVV10": 53.2, "rev-vdW-DF2": 45.2, "optB86b-vdW": 43.8, "LDA": 55.0, "HSE06-D3(BJ)": 56.8}, "half_the_change_in_polarisation_pC_per_m": {"r²SCAN+rVV10": 0.236, "rev-vdW-DF2": 0.2, "optB86b-vdW": 0.194, "LDA": 0.243, "HSE06-D3(BJ)": 0.252}, "methods_agree_on_that_change's_sign": "yes", "methods_agree_on_the_lower_hollow": "yes", "barrier_from_the_lower_hollow_meV_per_cell": {"r²SCAN+rVV10": 25.6, "LDA": 29.91}, "barrier_from_the_lower_hollow_meV_per_A2": {"r²SCAN+rVV10": 1.639, "LDA": 1.974}, "barrier_from_the_higher_hollow_meV_per_cell": {"r²SCAN+rVV10": 16.49, "LDA": 16.32}, "largest_shear_stress_out_of_the_lower_hollow_MPa": {"r²SCAN+rVV10": 327.0, "optB86b-vdW": 320.0, "LDA": 405.0}}, "r²SCAN+rVV10_along_the_long_diagonal": {"shift_from_the_eclipsed_stacking_A": [0.0, 1.226, 2.452, 3.065, 3.678, 4.291, 4.904, 6.13], "energy_meV_per_cell": [81.86, 54.53, 0.0, 10.3, 16.37, 5.12, -9.1, 53.73], "spacing_A": [3.887, 3.565, 3.088, 3.171, 3.222, 3.134, 3.024, 3.559], "potential's_step_mV": [-1966.8, -1952.1, -1923.9, -1926.6, -1919.5, -1894.3, -1870.7, -1944.6]}, "r²SCAN+rVV10_structure_in_the_second_hollow": {"cell_A": [[3.6778, -2.1234, 0.0], [3.6778, 2.1234, 0.0], [0.0, 0.0, 24.0]], "fractional_positions": {"Te": "0.0000 0.0000 0.2961; 0.3333 0.3333 0.5629", "Bi": "0.3333 0.3333 0.3698; 0.0000 0.0000 0.6365", "Cl": "0.6667 0.6667 0.4369; 0.6667 0.6667 0.7040"}}, "run_times": ["r²SCAN+rVV10 relaxation in VASP, 6 runs (3 to 6 atoms): 80 to 500 s each on 8 vCPUs (AMD EPYC, Intel Xeon).", "r²SCAN+rVV10 relaxation in VASP, 6 runs (6 atoms): 337 to 398 s each on 16 vCPUs (AMD EPYC, Intel Xeon).", "r²SCAN+rVV10 single point and bands in VASP, 2 runs (6 atoms): 144 to 322 s each on 16 vCPUs (AMD EPYC, Intel Xeon).", "r²SCAN+rVV10 single points in VASP, 2 runs (6 atoms): 621 to 722 s each on 8 vCPUs (AMD EPYC).", "rev-vdW-DF2 relaxation in VASP, 10 runs (3 to 6 atoms): 65 to 621 s each on 8 vCPUs (AMD EPYC, Intel Xeon).", "rev-vdW-DF2 single point and bands in VASP, 2 runs (6 atoms): 108 to 149 s each on 8 vCPUs (AMD EPYC, Intel Xeon).", "rev-vdW-DF2 single point and bands with spin–orbit coupling in VASP, 2 runs (6 atoms): 552 to 578 s each on 16 vCPUs (AMD EPYC, Intel Xeon).", "rev-vdW-DF2 single points in VASP, 2 runs (6 atoms): 211 to 468 s each on 8 vCPUs (AMD EPYC).", "optB86b-vdW relaxation in VASP, 10 runs (3 to 6 atoms): 35 to 445 s each on 8 vCPUs (AMD EPYC, Intel Xeon).", "optB86b-vdW single point and bands in VASP, 2 runs (6 atoms): 138 to 158 s each on 8 vCPUs (AMD EPYC).", "optB86b-vdW single points in VASP, 2 runs (6 atoms): 234 to 289 s each on 8 vCPUs (AMD EPYC, Intel Xeon).", "LDA relaxation in VASP, 10 runs (3 to 6 atoms): 18 to 490 s each on 8 vCPUs (AMD EPYC, Intel Xeon).", "LDA single point and bands in VASP, 2 runs (6 atoms): 163 to 544 s each on 8 vCPUs (AMD EPYC).", "LDA single points in VASP, 2 runs (6 atoms): 126 to 157 s each on 8 vCPUs (Intel Xeon).", "HSE06-D3(BJ) single point in VASP, 4 runs (6 atoms): 279 to 654 s each on 32 vCPUs (AMD EPYC).", "r²SCAN+rVV10 single points with spin in VASP, 2 runs (6 atoms): 365 to 403 s each on 8 vCPUs (AMD EPYC).", "r²SCAN+rVV10 single points of the layers, together and alone, in VASP, 2 runs (6 atoms): 257 to 285 s each on 8 vCPUs (AMD EPYC)."]}